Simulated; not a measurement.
{"formula": "Ba3MgNb2O9", "space_group": "P-3m1", "property": "point defect", "of": {"defect": "interstitial H"}, "method": {"name": "HSE06 supercell at one k-point, with the atoms held where r²SCAN left them after a search in PBEsol, and corrected for its size", "program": "VASP 6.6.1, with our DFT code for the band gap and the permittivities, and pydefect 0.10.1 for the correction", "known_error": "This sort of defect wasn't checked systematically, but donors' levels deeper than 0.1 eV were 0.3 eV from measured ones on average, and anion vacancies' 0.5 eV."}, "notes": ["Charges from +1 to −1 were calculated, in a supercell of 90 atoms whose images lie 10.0 Å apart. There, at one mean-value k-point, away from Γ, VASP relaxed twelve defect structures with PBEsol, and then, with r²SCAN, the best at each charge that the defect held. A relaxation stops, often at its first step in the second functional, once it is predicted to gain under 4 meV more in the first or 8 meV in the second, and that gain is counted. One that runs out of steps may have up to 50 meV left. The size correction (after Kumagai and Oba) uses a static permittivity of 27 to 45 by axis.", "Only its likeliest places were calculated, so a lower one may have been missed. Only the nearest neighbours are listed, so longer bonds may be left out.", "In such a compound of Nb, HSE06's gap may be too wide as well as too narrow, and the levels' depths err with it.", "The remaining notes are on the crystal's structure and ground state.", "In a wide-gap oxide of Ti, V, Nb, Ta, Mo or W, the gap in r²SCAN is typically 0 to 15% below the measured edge of absorption, by our tests."], "structure": {"cell": {"a": 5.785, "c": 7.1}, "sites": [["Ba", "1a", 0, 0, 0], ["Ba", "2d", "1/3", "2/3", 0.3331], ["Mg", "1b", 0, 0, 0.5], ["Nb", "2d", "1/3", "2/3", 0.8212], ["O", "3e", 0.5, 0, 0], ["O", "6i", 0.1718, 0.8282, 0.6745]], "relaxed_in": "r²SCAN", "starting_structure": "a measured one from the Crystallography Open Database"}, "values": {"host_band_gap_eV": 4.27, "stable_charges": [1, 0], "further_charges_may_be_stable": true, "transition_levels": [{"charges": "+1/0", "above_valence_band_eV": 3.92, "below_conduction_band_eV": 0.36}]}, "ground_state": {"method": "r²SCAN", "program": "our DFT code", "energy_above_hull_meV_per_atom": 0, "magnetic_order": "none"}, "notes_on_the_results": {"notes": ["VASP then ran HSE06 on three of the defect's structures and on the perfect cell, with the atoms held. Those are the states that were stable in r²SCAN or might become so, and the hybrid hasn't tested any other charge. The valence-band top is the perfect cell's highest level, moved by r²SCAN's step from its k-point to the true top, and the gap of 4.3 eV is HSE06's by our DFT code.", "As the Fermi level rises through the gap, the defect's charge goes from +1 to 0. (+1/0) lies 3.92 eV above the valence-band top and 0.36 eV below the conduction-band bottom. No negative state was found to be stable in the gap (but no starting structure put a second electron into the first one's distortion).", "Counting from the valence-band top, the study from r²SCAN's energies, in the same gap, has (+1/0) at 3.80 eV. That study's energy at a charge of 0 isn't plain r²SCAN's, whose self-interaction tends to spread a carrier. The trapped electron's energy is taken from its orbital, as calculated in the same structure without that carrier.", "At a charge of +1, it has 1 O at 0.99 Å. At a charge of 0, with one unpaired electron and 71% of the atoms' spin on one Nb, it has 1 O at 0.98 Å.", "With self-interaction taken out, the study in r²SCAN traps an electron 0.47 eV from the conduction-band bottom, at a charge of 0. Methods can differ by half an eV or more on such a carrier, even on one structure."]}, "run_times": {"this_property": ["Our DFT code, r²SCAN single point (15 atoms, 4×4×4 k-mesh): 8 s on 4 vCPUs (AMD EPYC).", "Our DFT code, HSE06 single point with band energies (15 atoms, 36 k-points, bands at 2 k-points): 39 s on 16 vCPUs (AMD EPYC).", "Our DFT code, r²SCAN single point with band energies (15 atoms, 100 k-points, bands at 4 k-points): 9 s on 4 vCPUs (AMD EPYC).", "Our DFT code, r²SCAN DFPT Γ-point phonons, permittivity and Born charges with their ground state (15 atoms, 4×4×4 k-mesh, further k-points of its own for the field's response): 44 s on 16 vCPUs (Intel Xeon).", "pydefect, finite-size charge corrections, 17 runs: 2 to 4 s each on 4 vCPUs, summing to 40 s.", "Its runs, timed or not, include those on the perfect crystal, and the semilocal search for the defect's structures."]}}